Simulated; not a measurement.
{"fragment": "HCOO", "formula": "CHO2", "covered_by": "PF3*, 3 in the cell, or 3.0 a nm²", "face": "Rh(111)", "about": "Part of a network of reactions for the thermal atomic layer deposition of Rh on itself. The slab was cut from the crystal at rev-vdW-DF2's lattice (a = 3.811 Å), and is 6.6 Å thick, with its lowest 50% of atoms held. In rev-vdW-DF2's tests of this slab with Cl, CO and an adatom, a finer k-mesh than the energies' moved an energy of adsorption by up to 0.01 eV (0.6%), a wider cell (where the site was the same) by 0.04 eV (2.1%), and more held layers by 0.06 eV (3.0%), where the percentages are of those energies' mean size. The clean slab has no moment in rev-vdW-DF2, but r²SCAN+rVV10 has a magnetic state that is 3 meV an atom lower, which isn't used.", "method": "Plane-wave PAW DFT in our DFT code. rev-vdW-DF2 made the structures and vibrations, from starts that learned potentials proposed, and r²SCAN+rVV10, optB88-vdW and RPBE are single points on those structures. optB88-vdW is close kin to rev-vdW-DF2, so their agreement shows little. RPBE has no dispersion, so it binds large fragments too weakly, to the slab and to each other. A star marks what is adsorbed. Energies are electronic, with no zero-point energy unless they say so. PET-MAD ran with D3 dispersion. The slab is Rh64, with its lowest 32 atoms held, in a cell of 1.01 nm² by 22.5 Å, with a dipole correction. Its k-mesh is 2×2 shifted for structures and 3×3 shifted for energies, which are extrapolated from a Gaussian smearing of 0.2 eV. Each energy had a search for lower electronic states. rev-vdW-DF2's also tested for a magnet, and the other methods have spin only where it found one. In a bond or a structure the slab's atoms are marked (s) and the layer's (l), and z is from the slab's highest atom under the layer alone. Atoms count as bonded within 1.22 times the sum of their covalent radii plus 0.1 Å, and hollows of different stacking aren't told apart. Wavenumbers are with the slab held still, so by the reduced mass the stretch of a bond to one of its atoms is too low, by up to about half where that atom is much the lighter. The layer is held still too, so the stretch of a heavy atom's bond to one of its light atoms can be several times too low. The layer's copies are spectators, and whatever the equation names is added to them. Every structure has that same count, which stay whole on the slab but are arranged anew, and its energy is taken against the layer alone, as its own search arranged it, which needn't be the lowest way. What is added can squeeze the spectators into the rest of a small cell, which can cost more than on a wide face at this coverage. Only a metal atom that is added, bare or in a complex, may bond to spectators, and not if one of its ligands is their like. Any other bond to one counts as another species, and so as another step. Whether such a layer would form, or last at a process's temperature, isn't tested here.", "the_layer_alone_in_rev-vdW-DF2": {"copies_by_their_bonds": {"P to 1 Rh": 3}}, "known_errors": ["Against 9 binding energies of H, O and small molecules on Ru, Rh and Ir, derived from measurements, the mean absolute error was 0.33 eV (29% of the mean size) in rev-vdW-DF2, 0.49 (43%) in r²SCAN+rVV10, 0.33 (29%) in optB88-vdW and 0.29 (25%) in RPBE. In rev-vdW-DF2, all of them were too strong. RPBE's error is mostly that of NH₃ and two alkanes, which it binds too weakly or not at all. In rev-vdW-DF2, 7 differences between them of over 0.2 eV (0.61 on average) were 25% off, and 100% had the right sign. So rev-vdW-DF2 missed our pass mark (0.2 eV and 25%, with differences under 50% off and 85% right in sign). Trends between faces are barely tested. No measured case had a halogen, a precursor or a large ligand, or was on Mo or a compound.", "That check is of clean faces. Among spectators only two values were checked, water's binding among O on Ru and CO's barrier to burning among O on Rh (with 0.44 of a layer, against the measured 0.5), and the mean absolute error was 0.18 eV (20% of the mean size) in rev-vdW-DF2, 0.33 (37%) in r²SCAN+rVV10, 0.18 (21%) in optB88-vdW and 0.27 (30%) in RPBE. These are too few for a pass.", "A lower arrangement may exist. A fragment that is no step's reactant has seldom had such a start.", "Of 161 random states and tops on covered faces, a search twice as long from another seed found one lower by over 0.1 eV for 29 (18%), by 1.12 eV at most, and only a higher one for 25. It found one for 1 of the 2 that had none.", "In 14 random cases with no spin in the narrower cells, VASP's r²SCAN+rVV10 gave the saddles' heights over their two ends within 0.008 eV of this program's on average (1.0% of their mean size), and 0.04 eV at worst."], "search": "The learned potential PET-MAD relaxed 72 starts, and then 32 changes to the lowest. Another learned potential relaxed the lowest again. DFT relaxed 5 of the proposed structures.", "reaction": "2 H2O(g) + CH4(g) → HCOO* + 3.5 H2(g)", "its_energy_eV": {"covered": {"rev-vdW-DF2": 1.08, "r²SCAN+rVV10": 1.1, "optB88-vdW": 0.89, "RPBE": 2.09, "range": "1.20 eV, 93% of their mean size (0.21 eV without RPBE)", "signs": "agree"}, "clean": {"rev-vdW-DF2": 1.13, "r²SCAN+rVV10": 1.17, "optB88-vdW": 0.98, "RPBE": 2.0}}, "rise_from_the_clean_face_eV": {"rev-vdW-DF2": -0.05, "r²SCAN+rVV10": -0.06, "optB88-vdW": -0.09, "RPBE": 0.08, "range": "0.17 eV, of values near zero (0.04 eV without RPBE)", "signs": "differ, but only by RPBE's"}, "in_rev-vdW-DF2": {"bonded": "O to 1 Rh (×2)", "bonded_on_the_clean_face": "O to 1 Rh (×2)", "bonds_to_the_slab_Å": {"O1–Rh(s)": [2.09], "O4–Rh(s)": [2.09]}, "own_bonds_Å": {"O1–C2": 1.27, "C2–H3": 1.11, "C2–O4": 1.27}, "bader_charge_e": -0.51, "bader_charges_e": {"O1": -1.08, "C2": 1.57, "H3": 0.09, "O4": -1.09}, "work_function_eV": {"the_layer_alone": 5.61, "with_it": 5.36}, "wavenumbers_cm-1": "83 115 133 312 316 348 746 955 1295 1316 1485 2952", "to_the_nearest_spectators_Å": ["O4–P(l) 3.16", "C2–F(l) 3.51", "C2–F(l) 3.51"], "structure_Å": "O1 0.00 0.00 1.96; C2 -0.57 0.98 2.52; H3 -0.58 0.98 3.63; O4 -1.14 1.97 1.97; Rh(s) 0.09 -0.15 -0.12; Rh(s) -1.26 2.18 -0.11; P(l) -2.73 4.70 2.14; F(l) 2.01 3.32 2.89; F(l) -3.91 -0.04 2.90"}, "run_times": ["a search for a fragment's layers with the learned potential PET-MAD (96 atoms): 1,648 s on 16 vCPUs (AMD EPYC).", "anneals by molecular dynamics, and relaxations with a learned potential, and not DFT (76 atoms): 96 s on one shared H100.", "relaxations with a learned potential, and not DFT, 2 runs (76 to 80 atoms): 1 s each on one shared H100.", "rev-vdW-DF2 relaxation of a slab in our DFT code, 10 runs (76 to 80 atoms): 57 to 222 s each on 16 vCPUs (AMD EPYC, Intel Xeon).", "rev-vdW-DF2 single point on a slab in our DFT code, with a search for lower electronic states, 3 runs (76 to 80 atoms): 48 to 389 s each on 16 vCPUs (AMD EPYC, Intel Xeon).", "a search for a fragment's poses with the learned potential PET-MAD (68 atoms): 544 s on 16 vCPUs (AMD EPYC).", "a search for a fragment's poses among spectators with the learned potential PET-MAD (80 atoms): 451 s on 16 vCPUs (AMD EPYC).", "r²SCAN+rVV10 single point on a slab in our DFT code, with a search for lower electronic states, 2 runs (76 to 80 atoms): 117 to 133 s each on 16 vCPUs (AMD EPYC).", "optB88-vdW single point on a slab in our DFT code, with a search for lower electronic states, 2 runs (76 to 80 atoms): 39 to 61 s each on 16 vCPUs (AMD EPYC).", "RPBE single point on a slab in our DFT code, with a search for lower electronic states, 2 runs (76 to 80 atoms): 44 s each on 16 vCPUs (AMD EPYC).", "rev-vdW-DF2 force constants of an adsorbate by finite differences in our DFT code (80 atoms): 635 s on 16 vCPUs (Intel Xeon)."]}